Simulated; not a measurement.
{"formula": "Y6Fe2Au", "space_group": "Immm", "property": "Mössbauer parameters", "of": {"nucleus": "197Au"}, "method": {"name": "r²SCAN", "program": "dft", "known_error": "Those of linear gold(I) were 11 to 38% too small, and those of square-planar gold(III) up to 1.9 mm/s off, most of all where the measured one is near zero. These runs use the DFT code's usual PAW data, as the ground state did."}, "notes": ["The hyperfine field rests on the calculated magnetic order, leaves out its orbital and dipolar parts, which can be as large, and isn't given as a value. It has hardly been tested at this nucleus, and may be several times off.", "Spin–orbit coupling is left out, which can move the gradients at and beside Au. In our tests it moved some heavy elements' by next to nothing, and Bi's in Bi₂Se₃ by over half.", "The gradients are those of the magnetic state, whose order, uneven filling of the orbitals or slight distortion can give a site a gradient or an asymmetry that the structure's symmetry forbids.", "The line was fitted to shifts from −1.47 to +2.45 mm/s, so one outside that range may be further off.", "The remaining notes are on the crystal's structure and ground state.", "r²SCAN puts the magnetic metals Cr, Fe and Co too low in energy beside many of their compounds, so one that has been made can seem unstable, most of all where that element is among its competing phases.", "r²SCAN can give a metal moments that are too large, or that the real one lacks, and can choose the wrong order."], "structure": {"cell": {"a": 9.654, "b": 9.501, "c": 9.914}, "sites": [["Y", "8l", 0, 0.3042, 0.2448], ["Y", "8m", 0.2014, 0, 0.1806], ["Y", "8n", 0.2718, 0.319, 0], ["Fe", "4g", 0, 0.1219, 0], ["Fe", "4i", 0, 0, 0.3904], ["Au", "2b", 0, 0.5, 0.5], ["Au", "2d", 0.5, 0, 0.5]], "relaxed_in": "r²SCAN", "starting_structure": "a guess, made by putting other elements into a known structure and scaling its cell"}, "values": {"sites": {"Au1": {"isomer_shift_mm_per_s": null, "quadrupole_splitting_mm_per_s": -0.98, "Vzz_1e21_V_per_m2": -8.84, "asymmetry": 0.55, "Vzz_axis": "along a", "contact_hyperfine_field_T": null}, "Au2": {"isomer_shift_mm_per_s": null, "quadrupole_splitting_mm_per_s": -1.36, "Vzz_1e21_V_per_m2": -12.0, "asymmetry": 0.63, "Vzz_axis": "along a", "contact_hyperfine_field_T": null}}}, "ground_state": {"method": "r²SCAN", "program": "dft", "energy_above_hull_meV_per_atom": 90, "magnetic_order": "antiferromagnetic"}, "notes_on_the_results": {"notes": ["The parameters are for atoms at rest. Velocities are for the γ ray of 77.3 keV. The splitting has the sign of eQVzz, for the ground level's tabulated quadrupole moment Q of +547 mb (Stone, IAEA, INDC(NDS)-0833, 2021). A site's number counts its element's sites in the structure's order.", "At Au1 the isomer shift comes out as +4.39 mm/s.", "At Au1 the calculation gives a contact hyperfine field of size 18.3 T.", "At Au2 the isomer shift comes out as +6.01 mm/s.", "At Au2 the calculation gives a contact hyperfine field of size 44.5 T.", "By Löwdin's projections in the DFT code, Au1's d orbitals hold 9.57 electrons, and dxy + dx²−y² − (dxz + dyz)/2 − dz² is −0.01, with z along the axis of Vzz; Au2's d orbitals hold 9.55 electrons, and dxy + dx²−y² − (dxz + dyz)/2 − dz² is 0.00, with z along the axis of Vzz. These counts move charge from anions to cations, so they compare only between sites with like neighbours, and to about 0.03 electron. A positive imbalance makes Vzz more positive, but uneven p orbitals, which aren't counted, often outweigh it.", "The isomer shift is against a source in Pt, from the density at the nucleus by a straight line that is fitted to the measured shifts of 12 sites. It misses those by nearly a fifth of their range, so the shift isn't given as a value."]}, "run_times": {"this_property": ["r²SCAN single point with electric field gradients (36 atoms, 108 k-points, spin-polarised): 2.0 min on 16 vCPUs (Intel Xeon).", "r²SCAN single point with electric field gradients on a coarser k-mesh as a check (36 atoms, 54 k-points, spin-polarised): 83 s on 16 vCPUs (Intel Xeon).", "r²SCAN single point (36 atoms, 96 k-points, spin-polarised): 7.5 min on 16 vCPUs (Intel Xeon).", "Together these used 2.9 vCPU-hours."]}}